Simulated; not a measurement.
{"formula": "La2NiPdSb2", "space_group": "P-6m2", "property": "Bader charges", "method": {"name": "r²SCAN, with Bader's analysis of the density", "program": "our DFT code", "known_error": "In our tests on over 100 crystals, our DFT code's and VASP's mean charges of an element differed by 0.01 e in the median, and by about 0.3 e at most, in perchlorates, where our DFT code's match a calculation with all the electrons."}, "notes": ["Sites are numbered by element in the order of the structure's list, and are given only where an element's atoms differ by 0.05 e or more.", "A Bader charge is not an oxidation state: in a salt it's usually smaller, and in an alloy it also counts how the atoms share the space.", "Our own script averages the atoms' charges, and gives any maximum of the density on a bond between two like atoms of a non-metal or metalloid to those atoms.", "Electrons between the atoms, as in an electride, count as an atom's unless the density has a maximum there.", "The values leave out spin–orbit coupling."], "structure": {"cell": {"a": 4.53, "c": 8.361}, "sites": [["La", "2g", 0, 0, 0.2476], ["Ni", "1c", "1/3", "2/3", 0], ["Pd", "1f", "2/3", "1/3", 0.5], ["Sb", "1d", "1/3", "2/3", 0.5], ["Sb", "1e", "2/3", "1/3", 0]], "relaxed_in": "r²SCAN", "starting_structure": "a calculated one from the Open Quantum Materials Database"}, "values": {"mean_charges_e": {"La": 1.59, "Ni": -0.5, "Pd": -0.87, "Sb": -0.9}, "charges_of_unlike_sites_e": {"Sb1": -0.75, "Sb2": -1.06}, "mean_basin_volumes_Å3": {"La": 22.7, "Ni": 19.1, "Pd": 23.3, "Sb": 30.3}}, "ground_state": {"method": "r²SCAN", "program": "our DFT code", "energy_above_hull_meV_per_atom": 46, "magnetic_order": "none"}, "run_times": {"this_property": ["Our DFT code, r²SCAN single point with Bader charges (6 atoms, 726 k-points): 28 s on 4 vCPUs (AMD EPYC)."]}}